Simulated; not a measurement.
{"formula": "Ga2GeV12S24", "space_group": "Imm2", "property": "refractive index and optical absorption", "method": {"name": "r²SCAN by independent particles, moved to HSE06's gap, without excitons, local fields, phonons or spin–orbit coupling", "program": "dft", "known_error": "We have no test on magnets, and in our tests on 54 other crystals with direct gaps over 1.2 eV, it missed the refractive index measured below the gap by 3% on average."}, "notes": ["HSE06 can open a false gap in a magnetic chalcogenide, pnictide or intermetallic compound of V, Cr, Fe, Co or Ni that is really a metal, or make a real gap far too wide: in one of our tests three times the measured one.", "The onsets share the error of HSE06's gap. In our tests on 44 magnetic insulators of 3d metals, HSE06 missed the measured gap, mostly an edge of absorption, by 0.7 eV on average, and was usually too wide.", "The remaining notes are on the crystal's structure and ground state.", "r²SCAN can choose the wrong magnetic order, or give one to a crystal that really has none."], "caution": "Some of these results are doubtful; see the notes after them.", "values": {"refractive_index_at_long_wavelengths": 3.33, "electronic_permittivity": 11.1, "refractive_index_at_589_nm": 3.75, "refractive_index_at_589_nm_by_polarisation": {"along a": 3.52, "along b": 3.7, "along c": 4.01}, "birefringence_at_long_wavelengths": 0.045, "birefringence_at_589_nm": 0.493, "abbe_number": null, "onset_of_direct_absorption_at_1_per_μm_eV": 1.28, "onset_above_band_gap_eV": 0.16, "onset_of_direct_absorption_at_10_per_μm_eV": 1.5, "direct_absorption_at_589_nm_per_μm": 13, "efficiency_of_an_ideal_solar_cell_0.5_μm_thick_by_direct_absorption_percent": 27.7}, "structure": {"cell": {"a": 6.88, "b": 20.606, "c": 9.751}, "sites": [["Ga", "4d", 0, 0.3342, -0.0002], ["Ge", "2a", 0, 0, 0.0006], ["V", "4c", 0.2149, 0, 0.6123], ["V", "4d", 0, 0.0716, 0.3893], ["V", "4d", 0, 0.262, 0.3933], ["V", "4d", 0, 0.4014, 0.3974], ["V", "8e", 0.2105, 0.3322, 0.6057], ["S", "4c", 0.253, 0, 0.3739], ["S", "4c", 0.2718, 0, 0.8709], ["S", "4d", 0, 0.0843, 0.6279], ["S", "4d", 0, 0.0901, 0.1314], ["S", "4d", 0, 0.2428, 0.1346], ["S", "4d", 0, 0.2463, 0.6266], ["S", "4d", 0, 0.4182, 0.6294], ["S", "4d", 0, 0.4228, 0.1412], ["S", "8e", 0.2304, 0.1675, 0.3621], ["S", "8e", 0.2434, 0.1671, 0.8711]], "relaxed_in": "r²SCAN", "starting_structure": "a calculated one from the Materials Project"}, "ground_state": {"method": "r²SCAN", "program": "dft", "energy_above_hull_meV_per_atom": 2, "magnetic_order": "ferrimagnetic", "kind_of_order_is_decided_in_this_method": false}, "notes_on_the_results": {"notes": ["Every transition is moved up by 1.04 eV, which makes the least direct gap 1.25 eV, as in HSE06. The band gap in HSE06 is 1.12 eV, and without phonons nothing is absorbed between the two. The calculated cell is nearly 3 copies of a smaller one, whose bands it folds together, so the least direct gap here may be an indirect gap of that smaller cell.", "The transition across r²SCAN's least direct gap, at Γ in this cell's folded zone, is weak: its Kane energy 2|p|²/m is 0.02 eV, as a mean over polarisations (0.00 along a, 0.05 along b and 0.00 along c). The first transition at that point whose mean Kane energy is 1 eV or more lies 1.65 eV higher.", "The polarisations' onsets lie close together: their spread, from where one reaches 1 per μm to where all do, is 0.07 eV.", "Up to 8 eV, the mean ε₂, smoothed by 0.1 eV, has 5 peaks, of which the lowest in energy and the most prominent are 6.5 at 1.7 eV, 7.1 at 2.3 eV, 9.2 at 2.9 eV and 11 at 5.2 eV.", "Light of 589 nm lies above the direct gap, so the index there is the real part of a complex one, which we haven't tested and which can change fast with the wavelength. The mean index doesn't rise from 656 nm to 486, where it is 3.26 and 3.25, so it has no Abbe number.", "Sunlight (AM1.5G) offers 43.8 mA/cm² above the band gap of 1.12 eV, of which a film 500 nm thick on a mirror, with no reflection at its front, absorbs 36.6 by direct transitions. With only the radiative loss of a perfect absorber with that gap, a film's efficiency would be 27.7%. That is as uncertain as the absorption near the edge.", "The shift exceeds the gap that it corrects, so the strength of the absorption near the edge is uncertain. Where that absorption is strong, the index is uncertain too, even at long wavelengths. In a magnet one shift for all transitions is crude, and those within an ion's own shell, which colour many such crystals, are missing.", "The remaining notes are on the crystal's structure and ground state.", "The magnetic order is undecided, since the lowest states are too close to rank with confidence.", "Against the structure on which the magnetic orders were first compared, the lowest one's relaxation shifts atoms by up to 0.07 Å.", "Calculated moments can open a gap as narrow as this crystal's in one that is really a metal, as r²SCAN's do in TaSe₂, though a real gap may also be wider."]}, "run_times": {"this_property": ["HSE06 single point with band energies (39 atoms, 9 k-points, bands at 5 k-points, spin-polarised): 18 min on 32 vCPUs (AMD EPYC).", "PBEsol+U single point (39 atoms, 9 k-points, spin-polarised): 3.7 min on 4 vCPUs (AMD EPYC).", "PBEsol+U search for the lowest filling of the orbitals (39 atoms, 9 k-points, spin-polarised, light settings): 7.3 min on 16 vCPUs (AMD EPYC).", "PBEsol+U single point (39 atoms, 9 k-points, spin-polarised): 13 s on 16 vCPUs (AMD EPYC).", "HSE06 single point with band energies (39 atoms, 9 k-points, bands at 5 k-points, spin-polarised): 2.6 min on 32 vCPUs (AMD EPYC).", "r²SCAN single point with independent-particle optics (39 atoms, 144 k-points, 372 bands, k·p interpolation between the k-points, spin-polarised): 5.3 min on 16 vCPUs (AMD EPYC).", "r²SCAN single point with independent-particle optics (39 atoms, 144 k-points, 1 k-point for the optics, 106 empty bands, spin-polarised): 6.5 min on 16 vCPUs (AMD EPYC).", "Together these used 16 vCPU-hours."]}}